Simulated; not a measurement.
{"formula": "ZrRh3", "space_group": "Pm-3m", "property": "sound speeds, the Debye temperature, and rough estimates of the thermal conductivity", "method": {"name": "Christoffel's equation for sound, starting from the crystal as relaxed in MS2", "program": "VASP 6.6.1", "run_in": "MS2", "by_quantity": ["Debye temperature, longitudinal speed of sound, transverse speed of sound: MS2, from the elastic constants"], "in_general": "The elastic constants, from strained cells in the ground state's own method, give the speeds and the Debye temperature. Cahill's model gives the conductivity of a glass, and Slack's formula a rough one for the crystal, with no scattering calculated and the anharmonicity guessed from Poisson's ratio. In our test on 51 measured crystals, with r²SCAN's elastic constants, Slack's was typically off by a factor of 2.6, either way. The ground state's own program gives the stresses. Our own scripts fit the elastic constants to them, and apply the published formulas."}, "structure": {"cell": {"a": 3.915}, "sites": [["Zr", "1a", 0, 0, 0], ["Rh", "3c", 0, 0.5, 0.5]], "relaxed_in": "MS2", "starting_structure": "a measured one from the Crystallography Open Database"}, "values": {"longitudinal_sound_speed_of_a_polycrystal_in_km/s": 6.12, "shear_sound_speed_of_a_polycrystal_in_km/s": 3.46, "Debye_mean_of_the_sound_speeds_in_km/s": 3.82, "highest_sound_speed_in_any_direction_in_km/s": 6.42, "lowest_sound_speed_in_any_direction_in_km/s": 2.94, "acoustic_impedance_of_a_polycrystal_in_MRayl": 67.7, "Debye_temperature_from_the_elastic_constants_in_K": 462, "least_lattice_thermal_conductivity_at_300_K_by_Cahill's_model_in_W/(m_K)": 1.03, "lattice_thermal_conductivity_at_300_K_by_Slack's_formula_in_W/(m_K)": null}, "notes_on_the_results": {"notes": ["Sound, from the elastic constants by VASP's MS2: in a polycrystal 6.12 km/s lengthwise and 3.46 in shear, from a bulk modulus of 238 GPa, a shear modulus of 132 GPa and a density of 11.07 g/cm³. Its acoustic impedance is 67.7 MRayl.", "The three waves' speeds in km/s are 5.75, 3.85 and 3.85 along a. Over all directions they range from 2.94 to 6.42.", "Debye temperature: 462 K, from a mean speed of 3.82 km/s, which is over the single crystal's directions and weights the slowest waves most.", "Cahill's model gives 1.03 W/(m K) at 300 K for the conductivity that its lattice would have as a glass, which is roughly the least that it could have.", "In MS2 it is a metal, whose electrons carry and scatter heat, so Slack's estimate is left out."]}, "run_times": {"this_calculation": ["The learned potential PET-OMat, finite-difference Hessian to precondition DFT's relaxation, 2 runs (4 atoms): 1 s each on 4 vCPUs (Intel Xeon).", "VASP, MS2 relaxation in a fixed cell for the elastic constants, 2 runs (4 atoms, 19×19×19 k-mesh, 1 step): 3.5 to 5.0 min each on 32 vCPUs.", "Together these used 4.5 vCPU-hours."]}}